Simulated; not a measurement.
{"formula": "Ca2GaGeN", "space_group": "P2_1/m", "property": "Seebeck coefficient against doping and temperature", "of": {"carriers": "holes"}, "method": {"name": "Boltzmann equation at a constant relaxation time, on HSE06's bands with spin–orbit coupling, as our own script fitted them to its levels and r²SCAN's", "program": "The DFT code and BoltzTraP2 26.3.1", "known_error": "In our tests on five undoped semimetals at 300 K, it had the wrong sign in two, and missed the measured coefficients by 8 to 79 μV/K, while it gave another, Fe₂VAl, a false gap of about 1 eV. In later tests with the DFT code on ScAs and WSi₂, whose bands overlap by over 1 eV, it had the right signs, and missed their small coefficients by up to 7 μV/K. In our tests on 16 doped crystals with gaps under 1 eV in r²SCAN, it missed 66 measured coefficients by 20 μV/K in the median, and nine in ten by under 70."}, "notes": ["BoltzTraP2 interpolated the bands from 663 k-points that symmetry leaves distinct, and misses further points near the edges by about 3 meV.", "The undoped values hang on the gap, and the coefficient above all on the assumption that electrons and holes have the same relaxation time. At 300 K they hold only for a perfect crystal, since a real one's defects can outnumber so few carriers.", "Each mass is that of one parabolic band with as many holes and the same conductivity or Seebeck coefficient. Those are of the holes alone, and count the undoped crystal's own among them.", "While one sign of carrier conducts, the coefficient depends on how the relaxation time changes with energy, and not on its length. The second set of values has scattering in proportion to the density of states, which in doped crystals missed measurements by more, nearly always falling short, and sometimes had the wrong sign.", "Doping only moves the Fermi level in the static crystal's bands, which is crude at 10²¹ per cm³. Phonon drag and polarons are left out, and whether the crystal can be so doped or so heated isn't calculated."], "caution": "Some of these results are doubtful; see the notes after them.", "values": {"net_doping_per_cm3": [1e+18, 1e+19, 1e+20, 1e+21], "seebeck_coefficient_microvolt_per_K": {"300 K": [392, 203, 70, null], "600 K": [313, 292, 131, null], "900 K": [177, 250, 177, null]}, "seebeck_coefficient_with_scattering_by_density_of_states_microvolt_per_K": {"300 K": [335, 153, 34, null], "600 K": [362, 233, 74, null], "900 K": [266, 245, 113, null]}, "seebeck_coefficient_by_axis_microvolt_per_K": {"best conducting": {"300 K": [392, 204, 71, null], "600 K": [364, 296, 133, null], "900 K": [242, 281, 181, null]}, "second": {"300 K": [390, 201, 67, null], "600 K": [-2, 278, 123, null], "900 K": [-158, 63, 157, null]}, "third": {"300 K": [383, 194, 53, null], "600 K": [127, 251, 94, null], "900 K": [-24, 54, 116, null]}}, "conductivity_over_relaxation_time_1e18_per_ohm_m_s": {"300 K": [0.13, 1.3, 12, null], "600 K": [0.24, 1.2, 11, null], "900 K": [1.2, 1.8, 11, null]}, "conductivity_over_relaxation_time_by_axis_1e18_per_ohm_m_s": {"best conducting": {"300 K": [0.35, 3.4, 32, null], "600 K": [0.59, 3.3, 31, null], "900 K": [3.0, 4.6, 29, null]}, "second": {"300 K": [0.03, 0.29, 2.6, null], "600 K": [0.071, 0.27, 2.4, null], "900 K": [0.44, 0.46, 2.2, null]}, "third": {"300 K": [0.021, 0.2, 1.5, null], "600 K": [0.045, 0.17, 1.3, null], "900 K": [0.25, 0.28, 1.1, null]}}, "undoped_seebeck_coefficient_microvolt_per_K": {"300 K": 361, "600 K": 207, "900 K": 162}, "undoped_seebeck_coefficient_with_scattering_by_density_of_states_microvolt_per_K": {"300 K": 695, "600 K": 373, "900 K": 266}, "undoped_seebeck_coefficient_by_axis_microvolt_per_K": {"best conducting": {"300 K": 527, "600 K": 302, "900 K": 232}, "second": {"300 K": -379, "600 K": -239, "900 K": -182}, "third": {"300 K": 92, "600 K": 6, "900 K": -38}}, "undoped_conductivity_over_relaxation_time_1e18_per_ohm_m_s": {"300 K": 0.0011, "600 K": 0.18, "900 K": 1.2}, "undoped_conductivity_over_relaxation_time_by_axis_1e18_per_ohm_m_s": {"best conducting": {"300 K": 0.0027, "600 K": 0.42, "900 K": 2.9}, "second": {"300 K": 0.0005, "600 K": 0.072, "900 K": 0.45}, "third": {"300 K": 0.00027, "600 K": 0.039, "900 K": 0.25}}, "undoped_carriers_of_each_sign_per_cm3": {"300 K": 6400000000000000.0, "600 K": 1.1e+18, "900 K": 7.9e+18}, "fermi_level_below_the_valence_band_top_eV": {"300 K": [-0.05, 0.02, 0.16, null], "600 K": [-0.13, -0.04, 0.14, null], "900 K": [-0.13, -0.08, 0.1, null]}, "conductivity_mass_in_electron_masses": {"300 K": [0.21, 0.22, 0.24, null], "600 K": [0.23, 0.23, 0.25, null], "900 K": [0.24, 0.25, 0.26, null]}, "seebeck_mass_in_electron_masses": {"300 K": [0.45, 0.46, 0.51, null], "600 K": [0.49, 0.5, 0.55, null], "900 K": [0.54, 0.54, 0.57, null]}, "highest_power_factor_over_relaxation_time_1e10_W_per_m_K2_s": {"300 K": 6.2, "600 K": 20, "900 K": 38}, "doping_at_that_power_factor_per_cm3": {"300 K": 3e+19, "600 K": 2e+20, "900 K": 2e+20}, "seebeck_coefficient_at_that_power_factor_microvolt_per_K": {"300 K": 122, "600 K": 99, "900 K": 126}, "with_a_coefficient_of_at_least_100_microvolt_per_K": {"highest_power_factor_over_relaxation_time_1e10_W_per_m_K2_s": {"600 K": 20}, "doping_at_that_power_factor_per_cm3": {"600 K": 2e+20}, "seebeck_coefficient_at_that_power_factor_microvolt_per_K": {"600 K": 100}}, "gap_of_these_bands_eV": 0.42}, "structure": {"cell": {"a": 6.644, "b": 3.91, "c": 8.175, "beta": 108.13}, "sites": [["Ca", "2e", 0.1799, 0.25, 0.3725], ["Ca", "2e", 0.1942, 0.25, 0.9673], ["Ga", "2e", 0.5327, 0.25, 0.7516], ["Ge", "2e", 0.6879, 0.25, 0.3017], ["N", "2e", 0.8307, 0.25, 0.8303]], "relaxed_in": "r²SCAN", "starting_structure": "a calculated one, made by putting other elements into a structure from the Materials Project or the Crystallography Open Database and relaxing it with the learned potential PET-OMat"}, "ground_state": {"method": "r²SCAN", "program": "dft", "energy_above_hull_meV_per_atom": 0, "magnetic_order": "none"}, "notes_on_the_results": {"notes": ["The bands are r²SCAN's, corrected by a fit to HSE06's own levels at 42 k-points. Near the edges the fit misses a point that is left out of it by about 2 meV, on average.", "The bands have a gap of 0.42 eV, against a gap of 0.11 eV in r²SCAN with spin–orbit coupling. HSE06 was made self-consistent on a thin k-mesh, which can widen a narrow gap by about 0.05 eV.", "Within 0.3 eV of their top, the valence bands have maxima at Γ (one valley).", "The undoped crystal's own electrons and holes change the coefficient by 10 μV/K or more up to 10¹⁸ per cm³ at 600 K and up to 10¹⁹ at 900 K, and the second set's often at heavier doping and lower temperature too. Those values hang on the gap, and on giving electrons and holes the same relaxation time.", "A null Seebeck coefficient at one doping is where the Fermi level would lie over 0.5 eV beyond the gap, which wasn't calculated.", "The values without an axis are for grains of all orientations side by side. In so low a symmetry the axes are the conductivity's principal ones, which are found anew at each doping and temperature. It can conduct under 5% as well along the third as it does at best, so the coefficient there is of little use, and a few carriers of the other sign can set it.", "The highest power factor is sought among the dopings of 10¹⁷ to 10²¹ per cm³ that give the coefficient the carriers' own sign, and leave the Fermi level within 0.5 eV of the gap. At 600 K its coefficient is under 100 μV/K in size, so the carriers' own conduction of heat would leave a poor thermoelectric.", "The remaining notes are on the crystal's structure and ground state.", "In r²SCAN, a gap as narrow as this crystal's is often half the real one, or less."]}, "run_times": {"this_property": ["r²SCAN+SOC single point with band energies, 8 runs (10 atoms, 96 k-points): from 12 s (bands at 12 k-points) to 40 s (bands at 127 k-points) on 16 vCPUs (AMD EPYC), summing to 4.0 min.", "Gaussian-process model of a hybrid's correction to the bands, 3 runs: 1 to 2 s each on 4 vCPUs (AMD EPYC), summing to 4 s.", "HSE06+SOC single point with band energies, 2 runs (10 atoms, 30 k-points, light settings): 79 s (bands at 12 k-points) and 86 s (bands at 18 k-points) on 16 vCPUs (AMD EPYC).", "BoltzTraP2, band interpolation and Boltzmann transport (10 atoms, 5 bands, 663 irreducible k-points): 25 s on 4 vCPUs (AMD EPYC).", "BoltzTraP2, band interpolation and search for valleys (10 atoms, 5 bands, 663 irreducible k-points): 24 s on 4 vCPUs (AMD EPYC).", "Together these used 1.8 vCPU-hours."]}}